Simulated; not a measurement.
{"formula": "Bi2MoO6", "space_group": "Cmce", "property": "band gap", "method": {"name": "HSE06, without phonons or spin–orbit coupling, but for the values that name the coupling", "program": "dft"}, "notes": ["HSE06's band edges were sought on its k-mesh, at points where the ground state's bands lie at or near their edges, and where its own levels pointed to a narrower gap. So a place that symmetry doesn't fix is usually taken from those bands, and is only rough.", "The change that spin–orbit coupling makes to the gap is from HSE06 made self-consistent with it.", "Coordinates of k are in the reciprocal axes of the conventional cell.", "The remaining notes are on the crystal's structure and ground state.", "A real form can lie above another if it is made at high pressure or temperature. DFT can also misrank two forms, as r²SCAN puts rutile above anatase, and hcp Co above bcc.", "The ground state's two gaps alone don't show whether spin–orbit coupling has inverted the bands."], "caution": "The crystal's structure or ground state is in some doubt; see the notes after the results.", "structure": {"cell": {"a": 5.374, "b": 16.633, "c": 5.387}, "sites": [["Bi", "8f", 0, 0.1726, 0.4769], ["Mo", "4a", 0, 0, 0], ["O", "8e", 0.25, 0.2499, 0.25], ["O", "8e", 0.25, 0.4813, 0.25], ["O", "8f", 0, 0.1099, 0.0767]], "relaxed_in": "r²SCAN", "starting_structure": "a calculated one from the Materials Project"}, "values": {"band_gap_eV": 0.98, "gap_type": "indirect", "valence_top_at": "near k = (0.25, 1, 0.2)", "conduction_bottom_at": "Γ", "least_direct_gap_eV": 1.18, "least_direct_gap_at": "Γ", "band_gap_with_spin_orbit_eV": 1.02, "least_direct_gap_with_spin_orbit_eV": 1.24}, "measured": ["Measured on Bi2MoO6 (Pca21): band gap 2.7 eV (approximate value).", "Measured on Bi2MoO6 (aurivillius, Pca21): band gap 2.7 eV.", "Measured on Bi2MoO6 (orthorhombic Aurivillius, Pca21): band gap 2.54 eV (powder, UV-vis diffuse reflectance)."], "ground_state": {"method": "r²SCAN", "program": "dft", "energy_above_hull_meV_per_atom": 59, "band_gap_eV": 0.45, "band_gap_with_spin_orbit_eV": 0.48, "magnetic_order": "none"}, "notes_on_the_results": {"notes": ["The remaining notes are on the crystal's structure and ground state.", "The crystal lies 59 meV per atom above another structure of this formula, a measured one (COD 9011351) in space group Pca2_1."], "on_the_method": {"known_error": "In our tests on 27 semiconductors to which it gave under 1 eV, HSE06 missed the measured gap by 0.2 eV on average."}}, "run_times": {"this_property": ["HSE06 single point with band energies, 3 runs (18 atoms): from 85 s (36 k-points, bands at 2 k-points) to 2.2 min (75 k-points, bands at 3 k-points) on 16 vCPUs (AMD EPYC), summing to 5.7 min.", "HSE06 single point, 3 runs (18 atoms): from 31 s (36 k-points) to 73 s (75 k-points) on 16 vCPUs (AMD EPYC), summing to 2.9 min.", "HSE06+SOC single point with band energies (18 atoms, 60 k-points, bands at 2 k-points): 11 min on 32 vCPUs (AMD EPYC).", "Together these used 8.3 vCPU-hours."]}}